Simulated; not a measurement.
{"formula": "ThCu6", "space_group": "Pnma", "property": "Bader charges", "method": {"name": "r²SCAN, with Bader's analysis of the density", "program": "our DFT code", "known_error": "In our tests on over 100 crystals, our DFT code's and VASP's mean charges of an element differed by 0.01 e in the median, and by about 0.3 e at most, in perchlorates, where our DFT code's match a calculation with all the electrons."}, "notes": ["Sites are numbered by element in the order of the structure's list, and are given only where an element's atoms differ by 0.05 e or more.", "A Bader charge is not an oxidation state: in a salt it's usually smaller, and in an alloy it also counts how the atoms share the space.", "Our own script averages the atoms' charges, and gives any maximum of the density on a bond between two like atoms of a non-metal or metalloid to those atoms.", "Electrons between the atoms, as in an electride, count as an atom's unless the density has a maximum there.", "The values leave out spin–orbit coupling."], "caution": "The crystal's structure or ground state is in some doubt; see the notes after the results.", "structure": {"cell": {"a": 8.041, "b": 5.05, "c": 10.047}, "sites": [["Th", "4c", 0.2389, 0.25, 0.0645], ["Cu", "4c", 0.0989, 0.25, 0.515], ["Cu", "4c", 0.1824, 0.25, 0.7554], ["Cu", "4c", 0.3531, 0.25, 0.3581], ["Cu", "4c", 0.4375, 0.25, 0.599], ["Cu", "8d", 0.064, 0.0047, 0.3092]], "relaxed_in": "r²SCAN", "starting_structure": "a calculated one from the Materials Project"}, "values": {"mean_charges_e": {"Th": 1.73, "Cu": -0.29}, "charges_of_unlike_sites_e": {"Cu1": -0.36, "Cu2": -0.24, "Cu3": -0.23, "Cu4": -0.41, "Cu5": -0.24}, "mean_basin_volumes_Å3": {"Th": 20.9, "Cu": 13.5}}, "ground_state": {"method": "r²SCAN", "program": "our DFT code", "energy_above_hull_meV_per_atom": 0, "magnetic_order": "none"}, "notes_on_the_results": {"notes": ["The remaining notes are on the crystal's structure and ground state.", "Learned potentials relaxed some other structures of this formula and put them higher, and DFT didn't calculate them, so one may still be lower."]}, "run_times": {"this_property": ["Our DFT code, r²SCAN single point with Bader charges (28 atoms, 240 k-points): 2.4 min on 16 vCPUs (Intel Xeon)."]}}